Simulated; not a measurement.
{"material": "Pnma YF₃(010) on Fm-3m TiN(100)", "what": "A dielectric film's permittivity, and the inverse capacitance of its ideal interface, calculated in r²SCAN+rVV10", "check_against_measurements": "The interface capacitance from this method failed its check against measurements, so it is only an ideal, abrupt interface's and shouldn't be taken for a real device's. On six measured capacitors it did worse than guessing, being about 60 m²/F too low for two of amorphous Al₂O₃, for which sapphire stood in, and from 7 too low to 9 too high for the others. The permittivities were far better than guessing, but also missed the bars that were set beforehand: the static one through a few crystals with soft modes, and the electronic one narrowly.", "cell": {"method": "Both lattices are from r²SCAN+rVV10 in VASP, and the electrode is strained to fit the film. This is the pair's smallest fit, whose faces needn't be those that would grow. The learned potential PET-MAD, with D3's dispersion, relaxed 32 placings and chose the endings and how the two lie. r²SCAN+rVV10 in our DFT code then relaxed the stack to 0.01 eV/Å, within any symmetry that it nearly had, and with the electrode's last 3 Å held where that potential left it. The DFT runs have no spin. It wasn't searched for unstable modes, and nothing tests whether the two would react.", "film": {"bulk_lattice_lengths_A": [6.37, 6.835, 4.34], "atoms": 128, "thickness_between_outer_atoms_A": 26.5, "plane_at_the_interface_before_relaxing": "4 F"}, "electrode": {"bulk_lattice_lengths_A": [4.233, 4.233, 4.233], "atoms": 60, "thickness_between_outer_atoms_A": 8.6, "plane_at_the_interface_before_relaxing": "6 Ti and 6 N", "strain_in_the_plane": "+2.5% and +0.3%"}, "shortest_distance_across": "2.27 Å, from the electrode's Ti to the film's F"}, "definitions": "The permittivity is along the film's normal. For a film of thickness t, 1/C per area is t/(ε ε₀) plus this one interface's inverse capacitance, and a capacitor's other interface adds its own. t counts from where the film would begin if all its atoms had the density of its middle, and each Å by which that plane is moved into the film adds 11.29/ε m²/F. A negative value only means that the film acts thinner than t. The added oxide thickness is the same quantity in Å of SiO₂. The electrode's imperfect screening is included. A small part of that, the Fermi level's rise within its bands, was worked out from its levels outside the program. Here t counts from 1.44 Å above the electrode's highest atom. Our DFT code's own output counts t from the input's dielectric_boundary, midway between the two sides, and lacks that small part, so it prints another value.", "with_relaxed_ions": {"method": "r²SCAN+rVV10, on 6×2 k-points with 0.15 eV of Gaussian smearing. A charged sheet over the film draws in 3×10¹² electrons per cm², and the values come from a straight line through the potential's change in the film. The ions relax in its field, at 0 K, with the film free along its normal and in shear but clamped in its plane. Constant forces cancel those that the first relaxation left.", "program": "Our DFT code (PAW, 500 eV)", "known_error": "The permittivity was a median of 4% from measurements at room temperature, on 39 crystals, but four of the five measured above 30 came out 18 to 110% too high. The inverse capacitance failed its check, and in trials on about 40 stacks a thicker film, a tighter relaxation or an electrode's finer k-mesh moved it by up to 0.8 m²/F, but for one that then fell into another structure.", "errors_from_the_lines_bend_and_any_leak_alone": {"permittivity": 0.005, "inverse_capacitance_m2_per_F": 0.01}, "static_permittivity": 8.95, "inverse_interface_capacitance_m2_per_F": -0.7, "added_oxide_thickness_A": -0.2}, "with_frozen_ions": {"method": "r²SCAN+rVV10, on 6×2 k-points with 0.15 eV of Gaussian smearing. A charged sheet over the film draws in 3×10¹² electrons per cm², and the values come from a straight line through the potential's change in the film. The ions are frozen.", "program": "Our DFT code (PAW, 500 eV)", "known_error": "The permittivity was 5% too high on average, against 36 measured crystals. This inverse capacitance wasn't compared with measurements. A k-mesh twice as fine moved it by up to 0.3 m²/F on ten electrodes. VASP repeated it within 0.5 on five of the six stacks that had a value in both codes.", "errors_from_the_lines_bend_and_any_leak_alone": {"permittivity": 0.0002, "inverse_capacitance_m2_per_F": 0.006}, "electronic_permittivity": 2.59, "inverse_interface_capacitance_m2_per_F": 1.2, "added_oxide_thickness_A": 0.4}, "bulk_crystal": {"method": "The dielectric response of the film's bulk crystal in r²SCAN+rVV10, along the film's normal, at 0 K and in a fixed cell", "program": "our DFT code", "known_error": "Against measurements, the electronic value was 5% too high on average (41 crystals). The static one was a median of 5% off (43), but up to 60% too high where a mode is soft, and over three times too high in rutile.", "pressure_at_this_lattice_GPa": 0.1, "static_permittivity": 8.93, "electronic_permittivity": 2.59}, "structure": {"about": "As relaxed above. The first 128 atoms are the film's.", "cell_in_the_plane_A": [[4.34, 0.0], [0.0, 12.739]], "symbols": "F F Y Y F F F F F F Y Y F F F F F F Y Y F F F F F F Y Y F F F F F F Y Y F F F F F F Y Y F F F F F F Y Y F F F F F F Y Y F F F F F F Y Y F F F F F F Y Y F F F F F F Y Y F F F F F F Y Y F F F F F F Y Y F F F F F F Y Y F F F F F F Y Y F F F F F F Y Y F F F F Ti N Ti N Ti N Ti N Ti N Ti N Ti N Ti N Ti N Ti N Ti N Ti N Ti N Ti N Ti N Ti N Ti N Ti N Ti N Ti N Ti N Ti N Ti N Ti N Ti N Ti N Ti N Ti N Ti N Ti N", "positions_A": "2.81 4.25 42.97; 3.78 1.07 42.97; 4.03 5.62 41.72; 2.56 2.44 41.72; 0.49 3.37 41.76; 1.76 0.19 41.76; 3.83 1.11 40.40; 2.77 4.29 40.40; 0.57 5.38 39.59; 1.69 2.19 39.59; 0.32 0.88 38.29; 1.93 4.07 38.29; 4.01 3.10 38.28; 2.58 6.28 38.28; 1.71 2.18 37.01; 0.55 5.36 37.01; 2.72 4.29 36.15; 3.88 1.11 36.15; 4.11 5.59 34.87; 2.49 2.40 34.87; 0.41 3.37 34.87; 1.84 0.19 34.87; 3.87 1.11 33.59; 2.72 4.29 33.59; 0.55 5.36 32.73; 1.70 2.18 32.73; 0.32 0.88 31.45; 1.94 4.07 31.45; 4.01 3.10 31.45; 2.58 6.28 31.45; 1.70 2.18 30.17; 0.55 5.36 30.17; 2.72 4.29 29.31; 3.87 1.11 29.31; 4.11 5.59 28.03; 2.49 2.40 28.03; 0.41 3.37 28.03; 1.84 0.19 28.03; 3.87 1.11 26.75; 2.72 4.29 26.76; 0.55 5.36 25.90; 1.70 2.18 25.89; 0.31 0.89 24.60; 1.93 4.06 24.62; 4.01 3.10 24.61; 2.58 6.28 24.62; 1.70 2.17 23.33; 0.54 5.36 23.35; 2.70 4.28 22.48; 3.88 1.11 22.43; 4.06 5.58 21.23; 2.46 2.39 21.17; 0.37 3.35 21.18; 1.83 0.20 21.22; 3.76 1.03 19.81; 2.65 4.26 19.94; 0.51 5.37 19.13; 1.56 2.15 19.03; 0.31 0.78 17.71; 1.73 4.08 17.81; 3.76 3.18 17.75; 2.63 6.21 17.93; 1.26 2.28 16.49; 0.59 5.66 16.54; 2.81 10.62 42.97; 3.78 7.44 42.97; 4.03 11.99 41.72; 2.56 8.81 41.72; 0.49 9.74 41.76; 1.76 6.56 41.76; 3.83 7.48 40.40; 2.77 10.66 40.40; 0.57 11.75 39.59; 1.69 8.56 39.59; 0.32 7.25 38.29; 1.93 10.44 38.29; 4.01 9.47 38.28; 2.58 12.65 38.28; 1.71 8.55 37.01; 0.55 11.73 37.01; 2.72 10.66 36.15; 3.88 7.48 36.15; 4.11 11.96 34.87; 2.49 8.77 34.87; 0.41 9.74 34.87; 1.84 6.56 34.87; 3.87 7.48 33.59; 2.72 10.66 33.59; 0.55 11.73 32.73; 1.70 8.55 32.73; 0.32 7.25 31.45; 1.94 10.44 31.45; 4.01 9.47 31.45; 2.58 12.65 31.45; 1.70 8.55 30.17; 0.55 11.73 30.17; 2.72 10.67 29.31; 3.87 7.48 29.31; 4.11 11.96 28.03; 2.49 8.78 28.03; 0.42 9.75 28.03; 1.84 6.56 28.03; 3.88 7.48 26.76; 2.72 10.67 26.76; 0.56 11.74 25.89; 1.71 8.56 25.90; 0.33 7.26 24.62; 1.94 10.45 24.61; 4.02 9.48 24.62; 2.59 12.66 24.61; 1.71 8.56 23.35; 0.56 11.74 23.34; 2.74 10.69 22.46; 3.88 7.48 22.51; 4.15 11.96 21.17; 2.53 8.80 21.22; 0.46 9.77 21.22; 1.86 6.57 21.22; 3.95 7.51 19.99; 2.85 10.69 19.85; 0.74 11.78 19.06; 1.81 8.58 19.11; 0.38 7.31 17.88; 2.13 10.40 17.67; 4.22 9.45 17.82; 2.57 12.72 17.43; 2.17 8.43 16.67; 0.47 11.45 16.64; 2.73 8.53 6.17; 0.56 8.54 6.00; 0.56 8.53 8.15; 2.73 8.53 8.14; 2.72 8.54 10.25; 0.55 8.54 10.27; 0.53 8.54 12.40; 2.71 8.54 12.39; 2.68 8.48 14.43; 0.50 8.51 14.54; 2.73 0.04 6.17; 0.56 0.04 6.00; 0.56 0.04 8.15; 2.73 0.04 8.14; 2.73 0.03 10.24; 0.56 0.03 10.25; 0.56 0.04 12.34; 2.73 0.03 12.34; 2.73 0.09 14.31; 0.57 0.10 14.46; 0.56 10.66 6.17; 2.73 10.66 6.00; 2.73 10.66 8.15; 0.56 10.66 8.14; 0.56 10.65 10.27; 2.72 10.65 10.28; 2.71 10.63 12.41; 0.54 10.65 12.39; 0.52 10.71 14.42; 2.68 10.69 14.63; 2.73 4.29 6.17; 0.56 4.29 6.00; 0.56 4.29 8.15; 2.73 4.29 8.14; 2.74 4.29 10.22; 0.57 4.29 10.22; 0.58 4.29 12.28; 2.75 4.29 12.29; 2.78 4.27 14.24; 0.60 4.25 14.37; 0.56 2.16 6.17; 2.73 2.17 6.00; 2.73 2.16 8.15; 0.56 2.16 8.14; 0.57 2.16 10.22; 2.74 2.16 10.22; 2.76 2.14 12.29; 0.58 2.16 12.31; 0.62 2.19 14.32; 2.80 2.18 14.40; 0.56 6.41 6.17; 2.73 6.41 6.00; 2.73 6.41 8.15; 0.56 6.41 8.14; 0.56 6.43 10.24; 2.73 6.42 10.24; 2.73 6.45 12.34; 0.56 6.41 12.34; 0.56 6.34 14.35; 2.73 6.36 14.47"}, "run_times": ["structure search with the learned potential PET-MAD and D3 (188 atoms): 766 s on 16 vCPUs (AMD EPYC).", "r²SCAN+rVV10 relaxation of the stack in our DFT code (188 atoms): 673 s on 32 vCPUs (AMD EPYC).", "r²SCAN+rVV10 gating of the stack with frozen ions in our DFT code (188 atoms): 545 s on 32 vCPUs (AMD EPYC).", "r²SCAN+rVV10 gating of the stack with relaxed ions in our DFT code (188 atoms): 1,515 s on 60 vCPUs (AMD EPYC).", "r²SCAN+rVV10 dielectric response of the bulk crystal in our DFT code (16 atoms): 50 s on 16 vCPUs (AMD EPYC)."]}